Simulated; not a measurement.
{"formula": "Mg2Sn3O8", "space_group": "P6_3mc", "property": "surface energy and band edges", "of": {"face": "(0 0 0 1)", "terminations": ["Mg, with 3 O at 0.30 Å beneath it as cut", "Mg, with O at 0.87 Å beneath it as cut"]}, "method": {"name": "r²SCAN on a slab", "program": "dft"}, "notes": ["The cut breaks 11.8 Mg–O (2.05 to 2.19 Å) bonds per nm², for the two new faces together.", "The slab's two sides differ, so its energy and stress are their means, and any pair of numbers is in the order of the terminations.", "The slab is bare and stoichiometric. A learned potential (PET-OMat) chose its cut.", "The values leave out spin–orbit coupling.", "The remaining notes are on the crystal's structure and ground state.", "The gap in r²SCAN is typically 20 to 30% too narrow, by our tests."], "caution": "Some of these results are doubtful; see the notes after them.", "structure": {"cell": {"a": 6.245, "c": 9.33}, "sites": [["Mg", "2b", "1/3", "2/3", 0], ["Mg", "2b", "1/3", "2/3", 0.3733], ["Sn", "6c", 0.1644, 0.8356, 0.6597], ["O", "2a", 0, 0, 0.0455], ["O", "2b", "1/3", "2/3", 0.7798], ["O", "6c", 0.1692, 0.8308, 0.2618], ["O", "6c", 0.4817, 0.5183, 0.5326]], "relaxed_in": "r²SCAN", "starting_structure": "a calculated one from the Materials Project", "slab": {"atoms": 78, "thickness_A": 28.0, "surface_cell": {"a": 6.24, "b": 6.24, "gamma": 120.0}}}, "values": {"mean_surface_energy_J_per_m2": null, "ionisation_energy_eV": null, "electron_affinity_eV": null}, "ground_state": {"method": "r²SCAN", "program": "dft", "energy_above_hull_meV_per_atom": 67, "magnetic_order": "none"}, "notes_on_the_results": {"notes": ["As cut, the slab has an electric field inside, from a polar cut or from charge that passes between its sides, and it wasn't relaxed. Another termination of this face needn't have one. Such a field tilts a slab's levels, and makes its energy depend on its thickness. So its figures are unreliable, and none is given as a value.", "The remaining notes are on the crystal's structure and ground state.", "Learned potentials relaxed some other structures of this formula and put them higher, and DFT didn't calculate them, so one may still be lower."], "on_the_method": {"known_error": "None applies, since it gives no value."}}, "run_times": {"this_property": ["The learned potential PET-OMat, first guess at the structure, which DFT may not use (26 atoms): 8 s on 4 vCPUs (Intel Xeon).", "The learned potential PET-OMat, screening and relaxations of candidate slabs, 7 runs: from 10 s (at most 128 atoms) to 5.2 min (at most 200 atoms, 1 face) on 16 vCPUs, summing to 20 min.", "r²SCAN single point, 13 runs: from 14 s (26 atoms, 72 k-points) to 8.4 min (156 atoms, 27 k-points, cell with vacuum) on 16 vCPUs (AMD EPYC), summing to 28 min.", "r²SCAN single point, 4 runs (26 atoms): from 9 s (48 k-points) to 29 s (72 k-points) on 4 vCPUs (AMD EPYC), summing to 85 s.", "r²SCAN single point, 2 runs (26 atoms): 2.1 min (567 k-points) and 5.5 min (684 k-points) on 4 vCPUs (Intel Xeon).", "r²SCAN single point (26 atoms, 675 k-points): 7 s on one H100 GPU.", "r²SCAN relaxation in a fixed cell, 4 runs (cell with vacuum): from 48 s (104 atoms, 4 k-points, 5 steps) to 1.9 min (234 atoms, 2 k-points, 5 steps) on 16 vCPUs (AMD EPYC), summing to 5.8 min.", "r²SCAN single point with band energies, 2 runs (6 k-points, bands at 12 k-points, cell with vacuum): 3.0 min (156 atoms) and 8.9 min (234 atoms) on 16 vCPUs (AMD EPYC).", "r²SCAN single point with band energies (26 atoms, 48 k-points, bands at 1 k-point): 10 s on 4 vCPUs (AMD EPYC).", "HSE06 single point (26 atoms, 48 k-points): 35 s on 16 vCPUs (AMD EPYC).", "HSE06 single point, 2 runs (cell with vacuum): 3.3 min (104 atoms, 4 k-points) and 3.9 min (156 atoms, 2 k-points) on 16 vCPUs (AMD EPYC).", "Together these used 20 vCPU-hours and 7 s of an H100.", "These runs were for 5 cuts of its faces together."]}}